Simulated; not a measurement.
{"formula": "KW6O14(PO4)2", "space_group": "Pm", "property": "orbital make-up of the electronic states", "method": {"name": "r²SCAN+U (U = 3 eV on W), with Löwdin's projections of the states", "program": "our DFT code", "known_error": "In our tests on eleven compounds of Cr to Ni, VASP's U, which acts on other orbitals than our DFT code's, gave the d states 1 to 9 points more of the valence edge, in one made the lowest empty state another band's, and moved the d states' centre up by up to 0.4 eV and the anion's p down by up to 0.6 in the five where those were compared, while another choice of orbitals often changes a share by 10 to 60% of itself."}, "notes": ["Our DFT code projects the states on free atoms' orbitals, made orthogonal by Löwdin's method, and our own script averages over energy, so counts and shares are approximate.", "A shell's centre is the mean energy of the middle 80% of its filled states, over all its element's atoms, and its marks are the means around their 10% and 90% points. Its count includes its share of the bonds, so a formally empty shell has one too.", "What a shell has below the lowest energy that is counted, as in the 2s bands of N, O and F, is left out, so its count can be short.", "Energies are from the Fermi level, and states are counted down to −12 eV, or −17 for K 3p. A shell may have gaps between its marks, so its centre is a mean and needn't be a level. Weight in a distant band can pull a mark far out, and the centre too.", "The U lowers the filled states of the shell that it acts on and raises the empty ones, so these figures depend on its size.", "Densities of states are of both spins, and are converged to about 5%, except beside narrow peaks and in dips. Those at the Fermi level are averaged over about 0.1 eV, so beside a steep edge they take in its tail.", "The empty d shell of K isn't projected on, though those of Ca, Sr and Ba are. So the other atoms' figures take in part of that weight, and can read up to about a fifth higher than they would beside one of those three.", "The rest of the states lies in shells that aren't named, such as most elements' outer s, or in no orbital, as between the atoms. Most metals' empty p shells aren't projected on, so their neighbours' counts and shares take in part of that weight.", "These states are calculated without spin–orbit coupling, which would split W 5d.", "The remaining notes are on the crystal's structure and ground state.", "The magnetic orders were compared without spin–orbit coupling, which is strong on W, and can change which is lowest.", "r²SCAN+U can choose the wrong magnetic order, or give one to a crystal that really has none.", "A U can give moments to a compound with one d electron that really has none, as it does the metal SrVO₃, and VO₂, whose ions really pair."], "caution": "The crystal's structure or ground state is in some doubt; see the notes after the results.", "structure": {"cell": {"a": 6.689, "b": 5.377, "c": 11.937, "beta": 92.61}, "sites": [["K", "1a", -0.0062, 0, 0.0036], ["W", "1a", 0.1362, 0, 0.3099], ["W", "1a", 0.4878, 0, 0.8108], ["W", "1a", 0.8073, 0, 0.5579], ["W", "1b", 0.1438, 0.5, 0.6867], ["W", "1b", 0.4691, 0.5, 0.4382], ["W", "1b", 0.7862, 0.5, 0.1847], ["P", "1a", 0.4734, 0, 0.0939], ["P", "1b", 0.8045, 0.5, 0.9001], ["O", "1a", 0.2873, 0, 0.1639], ["O", "1a", 0.3913, 0, 0.9702], ["O", "1a", 0.6414, 0, 0.691], ["O", "1a", 0.9663, 0, 0.4278], ["O", "1b", 0.3073, 0.5, 0.5691], ["O", "1b", 0.6384, 0.5, 0.305], ["O", "1b", 0.8863, 0.5, 0.0241], ["O", "1b", 0.9921, 0.5, 0.8317], ["O", "2c", 0.2943, 0.2485, 0.3664], ["O", "2c", 0.3187, 0.2466, 0.767], ["O", "2c", 0.5978, 0.2338, 0.1149], ["O", "2c", 0.6396, 0.2477, 0.499], ["O", "2c", 0.6858, 0.2619, 0.8797], ["O", "2c", 0.958, 0.2512, 0.2257], ["O", "2c", 0.9793, 0.2494, 0.6297]], "relaxed_in": "r²SCAN+U (U = 3 eV on W)", "starting_structure": "a calculated one from the Materials Project"}, "values": {"filled_shells": {"K 3p": {"electrons_per_atom": 6.0, "centre_eV": -14.13, "lower_mark_eV": -14.2, "upper_mark_eV": -14.1}, "W 5d": {"electrons_per_atom": 3.1, "centre_eV": -6.6, "lower_mark_eV": -9.4, "upper_mark_eV": -1.8}, "P 3p": {"electrons_per_atom": 1.0, "centre_eV": -8.25, "lower_mark_eV": -9.7, "upper_mark_eV": -5.2}, "O 2p": {"electrons_per_atom": 4.9, "centre_eV": -5.69, "lower_mark_eV": -9.0, "upper_mark_eV": -3.4}}, "states_at_the_fermi_level_per_eV_per_atom": 0.044, "mean_states_per_eV_per_atom_in_ranges_from_the_fermi_level": {"−1.5 to 0 eV": 0.065, "−0.3 to 0 eV": 0.03, "0 to 0.3 eV": 0.18, "0 to 1.5 eV": 0.26}, "shares_at_the_fermi_level_percent": {"W 5d": 81, "O 2p": 16, "the rest": 2}, "states_at_the_fermi_level_per_eV_per_atom_of_its_element": {"W 5d": 0.18, "P 3p": 0.003, "O 2p": 0.01}}, "ground_state": {"method": "r²SCAN+U", "program": "our DFT code", "energy_above_hull_meV_per_atom": 0, "magnetic_order": "antiferromagnetic"}, "notes_on_the_results": {"notes": ["Within 1.5 eV of the Fermi level the density of states, per eV and atom and averaged over about 0.1 eV, is highest (0.42) at +0.90 eV. Unaveraged, it is under 0.002, as in a gap or a very light band, from about −2.68 to −1.03 eV.", "The remaining notes are on the crystal's structure and ground state.", "The electrons with a U may settle in several states, and this is the lowest that a search found in this cell.", "The ground state's Fermi level lies about 1.1 eV above a gap of about 1.5 eV, with 6 electrons between them for every 62 atoms.", "The crystal comes out as a metal with its U, which suits insulators: a U favours moments, and an order of charges or orbitals that would open a gap can be missed."]}, "run_times": {"this_property": ["Our DFT code, r²SCAN+U single point with density of states (62 atoms, 63 k-points, 360-point k-mesh for the density of states, spin-polarised): 11 min on 16 vCPUs (AMD EPYC)."]}}